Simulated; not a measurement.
{"material": "amorphous Ge₀.₆Mg₀.₄O₁.₃₇N₀.₁₅ on SiGe₃", "family": "amorphous insulators on silicon, germanium and other cubic channels", "design": {"channel": "SiGe3", "host": "Ge", "guest": "Mg", "share": 0.4, "nitrogen": 0.1}, "what": "one cell of amorphous Ge₀.₆Mg₀.₄O₁.₃₇N₀.₁₅", "formula": "Mg19Ge29N8O65", "method": "Quenched from the melt with the learned potential PET-MAD, which also gave the vibrations, and relaxed with its cell in r²SCAN (our DFT code). The gap with vibrations is from one snapshot, so its difference from the gap at rest is noisy. A gap is at Γ. It passes over one filled level for every 20 anions, and up to as many empty ones that are spread over fewer than ten atoms. The optical permittivity is from r²SCAN in VASP.", "check_against_measurements": {"summary": "This method failed its check, against internal photoemission from one group on 12 channels and photoemission from seven groups on silicon. Between channels, a change in the insulator's conduction edge over the channel's valence edge was 0.68 eV off (root mean square), where 0.5 was allowed and predicting no change gives 0.70. A change of insulator was 0.69 eV off for electrons, against 0.64, and 0.87 for holes, against 0.92. Without silica, both were about twice as far off as predicting no change. Against internal photoemission, the conduction edges of insulators other than silica lay 0.5 eV too low on silicon, on average, and 0.5 eV too high on germanium. Barriers for holes were 0.7 eV too high on average, and Al₂O₃'s and HfO₂'s on silicon 0.9 to 2.3 eV too high. Nine of the alloy channels weren't compared, SiGe among them. The channel's gap, which the barrier for electrons subtracts, is unchecked, as are the density, the permittivity and the bonds.", "properties": {}}, "caveats": ["By our own rule, a cell is partly crystallised if its cations' strongest Bragg peak is over half a perfect crystal's. Glassy ones have 0.15 to 0.4 of it, and some lie between.", "The hybrid's gaps of these glasses can miss those of real films by about 2 eV either way. Silica's is 9.9 eV against a measured 8.9 (Afanas'ev and Stesmans, 2000)."], "quench_ps": 15.0, "partly_crystallised": false, "density_g_cm3": 3.899, "optical_permittivity_zz": 3.027, "gap_ev": {"r2scan": 2.823, "hse06": 3.962, "dielectric_dependent_pbe0": 5.517, "dielectric_dependent_pbe0_with_vibrations": 5.408}, "cations": {"Ge": {"anions_around": 4.138, "median_bond_angstrom": 1.791}, "Mg": {"anions_around": 4.789, "median_bond_angstrom": 2.039}}, "largest_force_left_ev_angstrom": 0.015, "structure_from_learned_potential": {"lattice_angstrom": [[11.666, 0.0, 0.0], [0.0, 11.666, 0.0], [0.0, 0.0, 11.666]], "sites_fractional": [["O", 0.5203, 0.4886, 0.4753], ["Mg", 0.871, 0.4683, 0.0734], ["O", 0.0272, 0.4213, 0.1218], ["Mg", 0.7331, 0.8754, 0.8707], ["Mg", 0.7076, 0.5989, 0.9175], ["Ge", 0.4038, 0.3016, 0.8149], ["Ge", 0.7164, 0.0705, 0.0371], ["O", 0.3655, 0.4292, 0.8909], ["O", 0.5343, 0.362, 0.0736], ["N", 0.1925, 0.9377, 0.4928], ["Ge", 0.4929, 0.4482, 0.3303], ["Ge", 0.5248, 0.76, 0.034], ["Mg", 0.827, 0.2025, 0.2368], ["Mg", 0.911, 0.7506, 0.6827], ["O", 0.9137, 0.5752, 0.212], ["O", 0.7427, 0.7067, 0.6592], ["Ge", 0.1889, 0.8573, 0.6314], ["O", 0.223, 0.5257, 0.0799], ["Ge", 0.6807, 0.8311, 0.6026], ["O", 0.856, 0.1039, 0.0958], ["O", 0.7874, 0.3445, 0.1632], ["Ge", 0.727, 0.2783, 0.5616], ["Ge", 0.3308, 0.8959, 0.1519], ["O", 0.0453, 0.0455, 0.9259], ["Ge", 0.3216, 0.6408, 0.5313], ["O", 0.1994, 0.953, 0.1105], ["Ge", 0.627, 0.4369, 0.7457], ["Mg", 0.7362, 0.6332, 0.2217], ["N", 0.1509, 0.6047, 0.2931], ["O", 0.8756, 0.5742, 0.9435], ["O", 0.6417, 0.7565, 0.9427], ["O", 0.7613, 0.6259, 0.3963], ["Ge", 0.6724, 0.8669, 0.2167], ["O", 0.6645, 0.9217, 0.7184], ["O", 0.7405, 0.4184, 0.8516], ["O", 0.8362, 0.3332, 0.475], ["O", 0.5809, 0.9392, 0.3063], ["Ge", 0.655, 0.4111, 0.1398], ["O", 0.4553, 0.8955, 0.0664], ["O", 0.3623, 0.2935, 0.5328], ["N", 0.7859, 0.8884, 0.4943], ["O", 0.5937, 0.7385, 0.175], ["Ge", 0.1558, 0.6016, 0.7276], ["Ge", 0.4162, 0.432, 0.5771], ["Mg", 0.9831, 0.3874, 0.5707], ["Mg", 0.3248, 0.2482, 0.247], ["O", 0.9583, 0.3191, 0.7214], ["Mg", 0.6604, 0.6014, 0.5374], ["O", 0.7231, 0.2495, 0.722], ["O", 0.2842, 0.2331, 0.758], ["O", 0.4, 0.5334, 0.2491], ["O", 0.4687, 0.3046, 0.308], ["Ge", 0.4667, 0.2233, 0.0602], ["O", 0.9841, 0.243, 0.29], ["Mg", 0.3349, 0.0653, 0.7772], ["Ge", 0.0848, 0.2987, 0.185], ["Mg", 0.4827, 0.8335, 0.395], ["O", 0.7074, 0.928, 0.0849], ["O", 0.738, 0.1039, 0.3331], ["O", 0.7596, 0.1183, 0.5729], ["O", 0.7007, 0.4425, 0.6133], ["O", 0.9257, 0.6878, 0.529], ["O", 0.2999, 0.0738, 0.938], ["Ge", 0.2521, 0.4057, 0.9949], ["Ge", 0.8383, 0.3115, 0.8049], ["O", 0.4845, 0.2102, 0.9077], ["O", 0.7952, 0.7973, 0.2663], ["O", 0.6332, 0.4759, 0.2769], ["O", 0.4047, 0.5785, 0.6473], ["O", 0.4181, 0.0795, 0.4471], ["O", 0.1932, 0.3421, 0.2744], ["Mg", 0.4175, 0.5877, 0.8278], ["O", 0.4208, 0.1294, 0.1719], ["N", 0.3573, 0.7171, 0.4055], ["O", 0.8853, 0.8022, 0.8644], ["Ge", 0.9667, 0.1506, 0.0006], ["Ge", 0.9653, 0.6877, 0.9197], ["O", 0.5706, 0.7683, 0.5216], ["O", 0.2707, 0.9185, 0.7327], ["Ge", 0.8039, 0.0397, 0.4534], ["N", 0.9642, 0.0555, 0.4402], ["O", 0.5921, 0.2435, 0.499], ["N", 0.4952, 0.3609, 0.703], ["O", 0.719, 0.0505, 0.8918], ["O", 0.7048, 0.5376, 0.0767], ["Ge", 0.4639, 0.1847, 0.555], ["Ge", 0.0683, 0.5725, 0.1655], ["O", 0.3202, 0.2942, 0.0757], ["Mg", 0.0625, 0.651, 0.4427], ["Ge", 0.8472, 0.76, 0.4183], ["Ge", 0.0357, 0.9231, 0.4754], ["Ge", 0.2843, 0.0186, 0.402], ["O", 0.483, 0.1069, 0.6809], ["O", 0.9963, 0.8158, 0.3768], ["O", 0.1362, 0.3615, 0.9185], ["Mg", 0.1352, 0.3235, 0.7612], ["Ge", 0.2994, 0.645, 0.2799], ["O", 0.294, 0.4936, 0.4893], ["O", 0.0321, 0.8784, 0.6257], ["Ge", 0.1768, 0.0664, 0.0107], ["O", 0.1332, 0.4662, 0.6726], ["N", 0.1908, 0.6983, 0.6003], ["O", 0.5835, 0.5633, 0.809], ["O", 0.0148, 0.489, 0.4457], ["O", 0.3516, 0.9313, 0.298], ["Ge", 0.0589, 0.1747, 0.4081], ["Mg", 0.5592, 0.1119, 0.2822], ["O", 0.1952, 0.1249, 0.3417], ["O", 0.0682, 0.6794, 0.0358], ["O", 0.2502, 0.6307, 0.8375], ["Mg", 0.8676, 0.4853, 0.3734], ["O", 0.3018, 0.7457, 0.1593], ["O", 0.0983, 0.2753, 0.507], ["Mg", 0.2527, 0.6714, 0.0031], ["Mg", 0.1621, 0.4203, 0.4176], ["Mg", 0.654, 0.0872, 0.7305], ["O", 0.8832, 0.2591, 0.938], ["O", 0.0258, 0.6621, 0.7788], ["O", 0.4226, 0.6719, 0.9762], ["O", 0.6232, 0.1583, 0.1114], ["N", 0.0922, 0.1802, 0.088]]}, "structure_after_r2scan": {"lattice_angstrom": [[11.664, -0.041, -0.268], [-0.041, 11.716, 0.126], [-0.268, 0.126, 11.603]], "sites_fractional": [["O", 0.5187, 0.488, 0.4767], ["Mg", 0.8619, 0.4708, 0.0695], ["O", 0.0221, 0.4286, 0.1182], ["Mg", 0.737, 0.879, 0.8709], ["Mg", 0.7042, 0.6106, 0.9147], ["Ge", 0.4049, 0.2997, 0.8134], ["Ge", 0.7102, 0.0725, 0.0386], ["O", 0.3668, 0.4257, 0.886], ["O", 0.5308, 0.3628, 0.0705], ["N", 0.1983, 0.9354, 0.4916], ["Ge", 0.4951, 0.4484, 0.3304], ["Ge", 0.5245, 0.7647, 0.0329], ["Mg", 0.823, 0.2055, 0.2367], ["Mg", 0.9168, 0.7578, 0.6821], ["O", 0.9068, 0.5796, 0.2091], ["O", 0.7496, 0.707, 0.6634], ["Ge", 0.1976, 0.854, 0.6316], ["O", 0.2331, 0.519, 0.0765], ["Ge", 0.6861, 0.8309, 0.6029], ["O", 0.8513, 0.1035, 0.1018], ["O", 0.7833, 0.3497, 0.164], ["Ge", 0.7295, 0.276, 0.5622], ["Ge", 0.3301, 0.8952, 0.1509], ["O", 0.0346, 0.0401, 0.9324], ["Ge", 0.3188, 0.6383, 0.5338], ["O", 0.1976, 0.955, 0.114], ["Ge", 0.629, 0.4358, 0.7461], ["Mg", 0.7348, 0.6384, 0.2196], ["N", 0.1503, 0.6007, 0.2927], ["O", 0.8704, 0.581, 0.9424], ["O", 0.639, 0.7651, 0.9418], ["O", 0.7598, 0.6286, 0.3973], ["Ge", 0.6694, 0.8701, 0.2226], ["O", 0.6692, 0.9226, 0.7148], ["O", 0.7451, 0.4136, 0.8531], ["O", 0.8324, 0.3357, 0.4742], ["O", 0.5809, 0.9372, 0.3126], ["Ge", 0.6502, 0.4164, 0.1395], ["O", 0.4499, 0.8955, 0.0636], ["O", 0.3638, 0.2931, 0.525], ["N", 0.7932, 0.8884, 0.4986], ["O", 0.5927, 0.7416, 0.1768], ["Ge", 0.1526, 0.6007, 0.7283], ["Ge", 0.4147, 0.4306, 0.5757], ["Mg", 0.9852, 0.3883, 0.5679], ["Mg", 0.3253, 0.2459, 0.2471], ["O", 0.9567, 0.3161, 0.7195], ["Mg", 0.6634, 0.6019, 0.5397], ["O", 0.724, 0.2456, 0.721], ["O", 0.2837, 0.2328, 0.752], ["O", 0.4028, 0.5392, 0.2505], ["O", 0.471, 0.3065, 0.3054], ["Ge", 0.467, 0.2213, 0.064], ["O", 0.9845, 0.2463, 0.2833], ["Mg", 0.3371, 0.0652, 0.7793], ["Ge", 0.084, 0.3028, 0.1778], ["Mg", 0.4802, 0.8305, 0.396], ["O", 0.6981, 0.9317, 0.0898], ["O", 0.7383, 0.1047, 0.3347], ["O", 0.7701, 0.1187, 0.5746], ["O", 0.7021, 0.4419, 0.6154], ["O", 0.9301, 0.6869, 0.5329], ["O", 0.2885, 0.0728, 0.9346], ["Ge", 0.2572, 0.4037, 0.9922], ["Ge", 0.8404, 0.3098, 0.8038], ["O", 0.4802, 0.2039, 0.9112], ["O", 0.796, 0.8017, 0.2686], ["O", 0.6346, 0.4771, 0.2779], ["O", 0.4066, 0.575, 0.6487], ["O", 0.4206, 0.0805, 0.4449], ["O", 0.1952, 0.3419, 0.2706], ["Mg", 0.4195, 0.5856, 0.8284], ["O", 0.423, 0.1266, 0.1772], ["N", 0.3537, 0.7156, 0.4081], ["O", 0.8892, 0.8069, 0.8637], ["Ge", 0.9603, 0.1436, 0.0058], ["Ge", 0.966, 0.6892, 0.9192], ["O", 0.5746, 0.7665, 0.5217], ["O", 0.2848, 0.9131, 0.7335], ["Ge", 0.81, 0.0406, 0.4566], ["N", 0.9688, 0.0557, 0.4372], ["O", 0.5937, 0.2373, 0.4988], ["N", 0.4967, 0.3575, 0.7026], ["O", 0.7169, 0.0503, 0.8936], ["O", 0.6983, 0.5431, 0.074], ["Ge", 0.4643, 0.1852, 0.5543], ["Ge", 0.0566, 0.5769, 0.1685], ["O", 0.3217, 0.2878, 0.0741], ["Mg", 0.0618, 0.6507, 0.4427], ["Ge", 0.8486, 0.761, 0.421], ["Ge", 0.0411, 0.9236, 0.4734], ["Ge", 0.2867, 0.0165, 0.3992], ["O", 0.4831, 0.106, 0.6822], ["O", 0.9978, 0.815, 0.3781], ["O", 0.1373, 0.3568, 0.9178], ["Mg", 0.1348, 0.3206, 0.7609], ["Ge", 0.2984, 0.6435, 0.2802], ["O", 0.2876, 0.4924, 0.4921], ["O", 0.0414, 0.8798, 0.6257], ["Ge", 0.1717, 0.0688, 0.0122], ["O", 0.125, 0.4671, 0.6738], ["N", 0.191, 0.6965, 0.6007], ["O", 0.5849, 0.5613, 0.806], ["O", 0.0101, 0.4901, 0.4391], ["O", 0.3528, 0.9287, 0.299], ["Ge", 0.0622, 0.1761, 0.4037], ["Mg", 0.5594, 0.1105, 0.2924], ["O", 0.1959, 0.1252, 0.3407], ["O", 0.0691, 0.6769, 0.0395], ["O", 0.2528, 0.6273, 0.8378], ["Mg", 0.8573, 0.4841, 0.3733], ["O", 0.3017, 0.7448, 0.1584], ["O", 0.0984, 0.2778, 0.5027], ["Mg", 0.2587, 0.6641, 0.0041], ["Mg", 0.1569, 0.4239, 0.4077], ["Mg", 0.6547, 0.0858, 0.7298], ["O", 0.8808, 0.2539, 0.9391], ["O", 0.0275, 0.6643, 0.7818], ["O", 0.4273, 0.6692, 0.9769], ["O", 0.622, 0.1605, 0.1118], ["N", 0.0897, 0.18, 0.0889]]}, "run_times": ["r²SCAN and HSE06 on the channel's crystal in our DFT code (8 atoms): 227 s on 16 vCPUs (AMD EPYC).", "melt, quench and vibrations of the glass with PET-MAD, 6 runs (121 atoms): 3,193 to 3,471 s each on 4 vCPUs (AMD EPYC).", "r²SCAN relaxation of the glass in our DFT code, 6 runs (121 atoms): 292 to 993 s each on 16 vCPUs (AMD EPYC, Intel Xeon).", "levels of the glass in our DFT code, once with HSE06 and twice with dielectric-dependent PBE0, 6 runs (121 atoms): 410 to 2,894 s each on 16 vCPUs (AMD EPYC, Intel Xeon).", "melt and quench of the insulator on the channel with PET-MAD, 10 runs (247 atoms): 771 to 1,704 s each on 16 vCPUs (AMD EPYC, Intel Xeon).", "r²SCAN relaxation of the stack in our DFT code, 10 runs (247 atoms): 193 to 1,068 s each on 16 vCPUs (Intel Xeon)."]}